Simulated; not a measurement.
{"material": "amorphous SiO₂/largely crystalline HfO₂ with an oxide layer of 50% Ce and 50% Sn", "family": "dipole layers between amorphous silica and largely crystalline hafnia", "design": {"dopant": "Sn", "codopant": "Ce", "share": 50}, "added_cations_1e14_per_cm2": {"Ce": 3.63, "Sn": 3.63}, "method": "Learned potentials made this structure. NEP89 quenched the two films, and PET-MAD relaxed them, and then, with every mass set to 25 u, melted the middle of the stack at 5000 K, held it at 3200 K for 4.5 ps, cooled it to 1400 K in 9 ps and then to 100 K, and relaxed it. r²SCAN at 500 eV (PAW, Γ point, dipole correction) then relaxed it for up to 12 steps, towards 0.12 eV/Å. Atoms tagged 0 stayed where the potentials put them, and those tagged 2 moved as one body. The undoped stacks' and crystalline oxides' values were calculated beforehand in the DFT code, with the same PAW files. A threshold shift is the vacuum step of a blank, which is the same stack with a layer of HfO₂, less this stack's.", "check_against_measurements": "This method missed its check: for six elements, differences between mean shifts were 0.32 V off, where 0.25 was allowed and predicting no change gives 0.44. That supports a large change's direction, and not its size. The other quantities are unchecked. No measured shift was compared for Ce. No measured shift was compared for Sn.", "limits": "There is no silicon channel, gate metal or fixed charge, and the layer was put at the interface by hand. The potentials have no explicit long-range electrostatics. PET-MAD's energies favour large dipoles more than r²SCAN's do, so it probably exaggerates differences between layers. The slab's free faces can set its gap. The melt's height is fixed by an assumed volume for each oxide, which the added thickness mostly repeats.", "note": "This is one small glass. Its step scatters from glass to glass by 0.6 to 1.2 V, depending on the layer, so only the mean of many is a prediction. A state's shares are as the DFT code divides it among the atoms, and another division would give other shares.", "zero_of_the_shifts": "The blank only adds HfO₂ to HfO₂, which should shift nothing, yet its vacuum step lies 0.26 ± 0.05 V from that of the stack with no layer, for an unknown cause. So the zero of these shifts is unsure by about that much, and those from the blank were mostly more negative than the measured ones.", "threshold_shift_of_all_cells_V": {"mean": -0.331, "standard_error": 0.055, "cells": 119, "mean_from_the_stack_with_no_layer": -0.073}, "r2SCAN": {"vacuum_step_hafnia_less_silica_eV": -1.75, "slab_gap_eV": 1.347, "highest_filled_state_shares": {"O": 0.9, "Si": 0.02, "Hf": 0.01, "Ce": 0.07, "Sn": 0.0}, "lowest_empty_state_shares": {"O": 0.03, "Si": 0.0, "Hf": 0.0, "Ce": 0.97, "Sn": 0.0}, "threshold_shift_V": -0.194, "largest_force_left_eV_per_angstrom": 0.108, "dopants": {"Ce": {"effective_coordination_number": 4.82, "oxygen_bond_angstrom": 2.238, "share_of_its_oxygens_on_Si": 0.53, "share_of_its_oxygens_on_Hf": 0.37}, "Sn": {"effective_coordination_number": 5.59, "oxygen_bond_angstrom": 2.067, "share_of_its_oxygens_on_Si": 0.2, "share_of_its_oxygens_on_Hf": 0.65}}, "Si_O_Si_bridges": 41, "oxygens_on_one_Si": 14, "O_O_bonds": 0}, "structure_from_the_learned_potentials": {"cell_angstrom": [10.5, 10.5, 30.0], "elements": "O O O O O Si Si O Si Si Si Si O O O O O O Si O O O Si O Si Si O Si Si O O O O O O Si O O O O Si O O O O Si Si Si O O O Si Si Si O O O O O O O Si O O O Si O O Si Si O O Hf Hf O Hf Hf O Hf O O O O O Hf O O O O Hf O O Hf Hf Hf Hf Hf O Hf O O Hf Hf O O O O O O O O Hf O O Hf O Hf O O O O O Hf O O Hf O O O O O Hf O O O O Hf O Hf O O O Hf O O O O O Ce O O O O O Sn Sn Ce O Sn O O Ce O Sn O O O Ce", "tags": "111000101010110100111100010011000101110011101011010100111101110001110000212121122211121111122121111122212111222222222221211111122122211121121222111111111111111111111111", "positions_angstrom": [[7.324, 0.675, 9.837], [1.224, 7.738, 10.071], [3.607, 8.082, 15.016], [3.056, 2.138, 5.584], [9.836, 2.84, 7.877], [6.588, 8.017, 8.834], [9.42, 5.084, 12.532], [6.633, 6.939, 7.63], [2.712, 8.214, 9.626], [5.746, 5.693, 7.142], [5.155, 3.472, 14.602], [9.728, 3.36, 6.323], [9.426, 9.867, 10.826], [9.356, 8.958, 17.038], [7.892, 8.933, 8.679], [2.584, 0.773, 10.982], [4.562, 0.267, 6.752], [6.863, 2.815, 7.817], [7.849, 7.059, 11.215], [1.926, 3.151, 11.988], [6.745, 3.521, 14.285], [6.554, 7.267, 10.26], [1.737, 2.535, 6.418], [1.404, 1.349, 7.494], [3.181, 6.99, 6.997], [0.149, 6.509, 10.14], [0.522, 5.616, 8.826], [4.098, 9.515, 7.618], [10.158, 9.934, 12.31], [7.074, 1.813, 12.133], [2.936, 9.624, 8.77], [5.341, 8.984, 8.507], [10.031, 4.957, 6.448], [0.362, 0.93, 12.391], [1.696, 6.51, 6.596], [1.357, 1.755, 11.362], [3.436, 8.646, 11.029], [3.438, 10.105, 13.125], [3.284, 7.019, 8.632], [5.412, 4.876, 8.503], [3.66, 10.212, 11.534], [0.529, 1.903, 9.967], [5.28, 9.7, 16.833], [1.871, 3.975, 7.186], [2.326, 1.968, 16.06], [6.883, 3.196, 6.222], [9.951, 5.828, 15.501], [2.776, 4.328, 12.799], [3.531, 8.483, 6.495], [4.173, 3.599, 13.302], [0.426, 2.668, 5.462], [7.577, 9.129, 13.703], [5.512, 3.273, 8.617], [0.095, 1.511, 8.45], [9.166, 7.169, 10.226], [8.014, 5.585, 11.857], [0.16, 5.614, 11.534], [9.415, 3.498, 12.802], [6.562, 4.777, 6.093], [5.121, 0.259, 11.139], [4.975, 1.977, 15.385], [8.538, 10.181, 9.487], [9.449, 0.382, 8.352], [4.343, 6.039, 6.417], [8.344, 2.953, 5.615], [6.255, 1.366, 10.819], [5.591, 2.677, 10.11], [7.663, 8.176, 12.377], [0.892, 5.282, 7.288], [4.426, 1.811, 6.375], [4.299, 2.592, 7.798], [5.72, 2.302, 5.527], [7.447, 1.793, 24.108], [0.518, 2.74, 20.379], [2.194, 0.65, 24.527], [0.306, 8.103, 20.479], [3.946, 1.8, 24.107], [0.797, 1.507, 18.595], [7.571, 7.815, 16.954], [2.191, 5.903, 24.535], [0.443, 3.053, 22.529], [9.194, 8.343, 24.477], [9.224, 1.724, 20.25], [6.39, 10.219, 13.891], [4.039, 2.801, 20.355], [5.698, 0.649, 24.531], [2.37, 6.951, 17.545], [3.977, 9.034, 18.989], [2.189, 4.167, 20.713], [7.477, 8.136, 20.425], [9.175, 6.86, 20.787], [0.441, 5.578, 22.721], [3.941, 7.053, 24.105], [5.665, 0.06, 19.063], [9.194, 9.711, 22.998], [7.402, 2.729, 20.341], [5.807, 5.502, 19.067], [7.614, 6.726, 18.84], [9.124, 5.412, 19.335], [5.627, 1.587, 20.577], [9.191, 5.901, 24.538], [0.443, 1.796, 24.108], [5.695, 9.714, 23.002], [5.814, 9.489, 20.827], [5.693, 5.905, 24.534], [2.305, 1.615, 20.554], [3.874, 6.032, 19.348], [1.97, 6.906, 20.63], [7.446, 0.328, 22.71], [5.693, 3.091, 24.482], [9.194, 3.088, 24.49], [2.193, 9.717, 22.999], [2.19, 8.344, 24.471], [0.443, 8.304, 22.518], [7.444, 7.05, 24.107], [0.443, 0.331, 22.712], [9.193, 4.46, 23.016], [7.453, 3.051, 22.529], [5.69, 8.346, 24.477], [5.687, 4.188, 20.881], [3.944, 8.305, 22.519], [9.141, 9.424, 20.824], [1.929, 5.514, 19.01], [9.553, 1.683, 16.572], [9.526, 5.878, 13.932], [2.285, 0.065, 19.112], [7.193, 1.364, 18.663], [7.448, 8.3, 22.521], [3.943, 5.577, 22.722], [2.286, 3.964, 17.728], [3.947, 0.331, 22.715], [5.694, 4.465, 23.013], [2.195, 3.091, 24.482], [0.558, 9.39, 18.908], [7.502, 4.192, 18.946], [2.314, 9.554, 17.031], [0.442, 7.052, 24.104], [0.18, 6.756, 18.725], [3.854, 7.742, 20.539], [9.192, 0.644, 24.528], [2.217, 9.436, 20.861], [7.446, 5.577, 22.721], [2.191, 4.464, 23.011], [3.945, 3.053, 22.525], [5.782, 6.923, 20.595], [8.931, 10.113, 13.454], [0.576, 7.063, 15.49], [0.625, 8.708, 12.704], [2.101, 7.132, 13.455], [8.787, 6.245, 16.568], [3.065, 5.752, 12.023], [1.947, 5.041, 14.023], [10.43, 4.361, 15.912], [0.156, 4.103, 18.859], [0.752, 8.203, 17.152], [3.846, 2.94, 16.978], [4.407, 10.335, 14.958], [4.79, 3.672, 18.614], [0.702, 2.828, 16.892], [9.191, 4.164, 20.938], [7.523, 8.221, 15.023], [8.205, 2.094, 13.812], [4.637, 4.403, 15.816], [3.962, 8.054, 17.043], [7.262, 9.233, 18.626], [3.953, 1.253, 18.543], [5.619, 6.931, 17.381], [9.158, 0.399, 18.334]]}, "structure_after_r2SCAN": {"cell_angstrom": [10.5, 10.5, 30.0], "elements": "O O O O O Si Si O Si Si Si Si O O O O O O Si O O O Si O Si Si O Si Si O O O O O O Si O O O O Si O O O O Si Si Si O O O Si Si Si O O O O O O O Si O O O Si O O Si Si O O Hf Hf O Hf Hf O Hf O O O O O Hf O O O O Hf O O Hf Hf Hf Hf Hf O Hf O O Hf Hf O O O O O O O O Hf O O Hf O Hf O O O O O Hf O O Hf O O O O O Hf O O O O Hf O Hf O O O Hf O O O O O Ce O O O O O Sn Sn Ce O Sn O O Ce O Sn O O O Ce", "tags": "111000101010110100111100010011000101110011101011010100111101110001110000212121122211121111122121111122212111222222222221211111122122211121121222111111111111111111111111", "positions_angstrom": [[7.314, 0.651, 9.868], [1.228, 7.773, 10.056], [3.733, 7.844, 14.716], [3.056, 2.138, 5.584], [9.836, 2.84, 7.877], [6.588, 8.017, 8.834], [9.447, 4.999, 12.332], [6.633, 6.939, 7.63], [2.722, 8.214, 9.606], [5.746, 5.693, 7.142], [5.383, 3.394, 14.358], [9.728, 3.36, 6.323], [9.442, 9.836, 10.794], [9.569, 8.661, 16.749], [7.892, 8.933, 8.679], [2.466, 0.63, 10.921], [4.562, 0.267, 6.752], [6.863, 2.815, 7.817], [7.861, 6.963, 11.097], [2.01, 3.015, 11.964], [6.985, 3.529, 14.133], [6.527, 7.22, 10.226], [1.737, 2.535, 6.418], [1.404, 1.349, 7.494], [3.181, 6.99, 6.997], [0.162, 6.544, 10.09], [0.522, 5.616, 8.826], [4.098, 9.515, 7.618], [10.122, 9.867, 12.292], [7.059, 1.702, 12.201], [2.936, 9.624, 8.77], [5.341, 8.984, 8.507], [10.031, 4.957, 6.448], [0.3, 0.894, 12.414], [1.696, 6.51, 6.596], [1.318, 1.679, 11.349], [3.466, 8.593, 11.015], [3.321, 10.077, 13.074], [3.284, 7.019, 8.632], [5.412, 4.876, 8.503], [3.622, 10.177, 11.499], [0.488, 1.898, 9.976], [5.423, 9.5, 16.588], [1.871, 3.975, 7.186], [2.564, 1.695, 15.742], [6.883, 3.196, 6.222], [10.094, 5.512, 15.266], [2.94, 4.21, 12.634], [3.531, 8.483, 6.495], [4.388, 3.525, 13.062], [0.426, 2.668, 5.462], [7.528, 8.992, 13.57], [5.512, 3.273, 8.617], [0.095, 1.511, 8.45], [9.163, 7.142, 10.115], [8.039, 5.457, 11.65], [0.214, 5.666, 11.488], [9.529, 3.402, 12.45], [6.562, 4.777, 6.093], [5.054, 0.292, 11.118], [5.228, 1.873, 15.094], [8.537, 10.18, 9.48], [9.449, 0.382, 8.352], [4.343, 6.039, 6.417], [8.344, 2.953, 5.615], [6.248, 1.355, 10.846], [5.622, 2.677, 10.117], [7.752, 8.046, 12.274], [0.892, 5.282, 7.288], [4.426, 1.811, 6.375], [4.299, 2.592, 7.798], [5.72, 2.302, 5.527], [7.647, 1.515, 23.762], [0.698, 2.476, 20.037], [2.394, 0.372, 24.182], [0.499, 7.814, 20.144], [4.146, 1.522, 23.762], [1.001, 1.234, 18.244], [7.789, 7.507, 16.714], [2.391, 5.625, 24.19], [0.643, 2.775, 22.183], [9.394, 8.065, 24.131], [9.421, 1.439, 19.894], [6.197, 9.871, 13.704], [4.228, 2.503, 20.038], [5.898, 0.371, 24.185], [2.582, 6.732, 17.23], [4.145, 8.757, 18.654], [2.37, 3.891, 20.338], [7.664, 7.853, 20.11], [9.383, 6.576, 20.431], [0.641, 5.3, 22.375], [4.141, 6.775, 23.76], [5.863, -0.227, 18.694], [9.394, 9.433, 22.653], [7.592, 2.441, 19.995], [5.991, 5.225, 18.778], [7.77, 6.428, 18.574], [9.316, 5.132, 18.954], [5.822, 1.307, 20.227], [9.391, 5.623, 24.193], [0.643, 1.518, 23.763], [5.895, 9.436, 22.657], [6.004, 9.21, 20.471], [5.893, 5.627, 24.189], [2.49, 1.336, 20.228], [4.067, 5.774, 19.001], [2.164, 6.625, 20.305], [7.646, 0.05, 22.365], [5.893, 2.814, 24.137], [9.394, 2.81, 24.145], [2.393, 9.439, 22.653], [2.39, 8.066, 24.126], [0.643, 8.026, 22.173], [7.644, 6.772, 23.762], [0.643, 0.053, 22.367], [9.393, 4.182, 22.67], [7.653, 2.773, 22.184], [5.89, 8.068, 24.132], [5.882, 3.907, 20.542], [4.144, 8.027, 22.174], [9.34, 9.145, 20.466], [2.141, 5.259, 18.675], [9.755, 1.406, 16.227], [9.448, 5.657, 13.795], [2.489, -0.201, 18.792], [7.399, 1.075, 18.319], [7.648, 8.022, 22.175], [4.143, 5.3, 22.377], [2.452, 3.76, 17.316], [4.147, 0.053, 22.369], [5.894, 4.188, 22.667], [2.395, 2.813, 24.137], [0.785, 9.109, 18.574], [7.684, 3.9, 18.608], [2.502, 9.336, 16.656], [0.642, 6.774, 23.759], [0.4, 6.472, 18.39], [4.039, 7.477, 20.207], [9.392, 0.367, 24.183], [2.426, 9.161, 20.53], [7.646, 5.299, 22.376], [2.391, 4.186, 22.666], [4.145, 2.775, 22.18], [5.956, 6.647, 20.289], [8.841, 10.054, 13.386], [0.712, 6.739, 15.242], [0.59, 8.658, 12.686], [2.253, 7.033, 13.228], [9.007, 5.874, 16.435], [3.13, 5.6, 11.78], [2.183, 4.95, 13.879], [10.535, 3.975, 15.463], [0.318, 3.784, 18.452], [0.972, 7.949, 16.829], [4.046, 2.743, 16.661], [4.321, 10.28, 14.869], [4.958, 3.405, 18.311], [0.902, 2.56, 16.574], [9.423, 3.887, 20.572], [7.62, 8.051, 14.862], [8.47, 2.088, 13.694], [4.811, 4.277, 15.581], [4.19, 7.788, 16.707], [7.473, 8.946, 18.293], [4.136, 0.992, 18.197], [5.828, 6.687, 17.074], [9.369, 0.109, 18.007]]}, "run_times": ["melt and quench of 2 cells with the learned potential PET-MAD, 64 runs (168 atoms): 2,200 to 5,643 s each on 4 vCPUs (AMD EPYC, Intel Xeon).", "r²SCAN relaxation, 127 runs (168 atoms): 482 to 7,716 s each on 16 vCPUs (AMD EPYC, Intel Xeon).", "HSE06 single point, 4 runs (168 atoms): 494 to 1,278 s each on 16 vCPUs (AMD EPYC, Intel Xeon)."]}